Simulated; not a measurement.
{"material": "amorphous Si₀.₇Zr₀.₃O₁.₄₅N₀.₃₆ on monolayer WSe₂", "family": "amorphous insulators on monolayer channels", "design": {"channel": "WSe2", "host": "Si", "guest": "Zr", "share": 0.3, "nitrogen": 0.2}, "what": "one periodic stack of amorphous Si₀.₇Zr₀.₃O₁.₄₅N₀.₃₆ and monolayer WSe₂, with two interfaces", "formula": "W12Zr14H8N18O71Se24Si33", "method": "A stack is periodic, with one perfect trigonal prismatic sheet of 12 formula units between the two faces of a film of the insulator. The film was melted and quenched alone by the learned potential PET-MAD, with every mass set to 25 u, and four hydrogens on each face, which extra anions balance (two H₂O in an oxide). Restraints kept it within 21 Å, the anions apart, and each hydrogen on an anion near its face. That potential, with D3's dispersion, laid the sheet on the film and set the stack's height. Then r²SCAN+rVV10 relaxed its atoms for up to about eight steps at Γ, and r²SCAN at one other k-point lined up the sheet and the film's middle by the potentials at their atoms. The insulator's edges are medians over 6 cells of the glass alone, which PET-MAD quenched and r²SCAN relaxed. They are from PBE0 with 1/ε∞ of exact exchange, in one snapshot of PET-MAD's zero-point and 300 K vibrations. The sheet is cut from the 2H crystal, as r²SCAN+rVV10 relaxes that. Its edges are the free sheet's in HSE06, each moved as spin–orbit coupling moves r²SCAN's. The code is our DFT code, but for the crystal, the spin–orbit shifts and the glass's ε∞, which are VASP's.", "check_against_measurements": {"summary": "This method failed its check, against 20 barriers for holes by photoemission on MoS₂ and WS₂ of one or more layers. A change of insulator was 1.31 eV off (root mean square), where 0.5 was allowed and predicting no change gives 1.28. The values were 1.0 eV off, and the worst, one each of TiO₂ and ZnO, 2.5 eV. Three changes of channel on silica were 0.95 eV off, against 0.57. Six conduction edges by internal photoemission were from 0.4 eV too low to 1.4 eV too high. These figures are from before hydrogen was tethered to the anions in the melt. The channel's gap, which the barrier for electrons subtracts, is unchecked, as are the density, the permittivity and the bonds.", "properties": {}}, "caveats": ["The barriers rest on the dipoles of the film's faces, which the potential and the assumed amount of hydrogen set, and the standard errors leave that out. The potential feels no long-range field, and nothing keeps a film unpolarised. So a stack's barriers are for the film's middle, between faces whose own can differ by 2 eV. An insulator that is grown on a sheet may meet it quite differently, and its screening of the sheet's gap isn't included.", "A stack has a gap if r²SCAN gives it over 0.3 eV at its one k-point. The others are averaged in, and the mean is unsound if they are the majority.", "By our own rule, a cell is partly crystallised if its cations' strongest Bragg peak is over half a perfect crystal's. Glassy ones have 0.15 to 0.4 of it, and some lie between.", "The hybrid's gaps of these glasses can miss those of real films by about 2 eV either way. Silica's is 9.9 eV against a measured 8.9 (Afanas'ev and Stesmans, 2000).", "The quick quench leaves defects in some films, such as molecules of water, or silicon with under four anions."], "against_photoemission": "This very pair wasn't compared. In the check's SiO₂ on multilayer WSe₂, the insulator's conduction edge over the channel's valence edge is 0.41 eV below one group's measured value. Nitrogen moves the valence edge, and this design may miss by another amount.", "this_stack": {"electron_barrier_ev": 1.83, "hole_barrier_ev": 2.897, "r2scan_gap_at_one_k_point_ev": 2.299}, "mean_of_all_stacks": {"electron_barrier_ev": 1.341, "hole_barrier_ev": 3.385, "percent_with_a_gap": 93.75}, "partly_crystallised": false, "strongest_bragg_peak_of_the_cations": 0.187, "closest_pair_across_without_hydrogen": {"atoms": "Se–O", "angstrom": 3.15}, "hydrogens_on_no_anion": 0, "oxygens_with_two_or_more_hydrogens": 0, "silicons_with_under_four_anions": 1, "quench_ps": 14.1, "structure_from_learned_potential": {"lattice_angstrom": [[11.424, 0.0, 0.0], [-5.712, 9.894, 0.0], [0.0, 0.0, 28.058]], "sites_fractional": [["W", 0.1607, 0.6569, 0.0627], ["Se", 0.8268, 0.3238, 0.0038], ["Se", 0.8273, 0.3242, 0.1218], ["W", 0.3278, 0.9913, 0.0625], ["Se", 0.9945, 0.6574, 0.0034], ["Se", 0.994, 0.6576, 0.1217], ["W", 0.161, 0.1576, 0.0626], ["Se", 0.828, 0.8241, 0.003], ["Se", 0.8278, 0.8246, 0.1219], ["W", 0.3279, 0.491, 0.0628], ["Se", 0.9948, 0.158, 0.0031], ["Se", 0.9943, 0.1578, 0.1219], ["W", 0.495, 0.8239, 0.0626], ["Se", 0.1611, 0.4905, 0.0035], ["Se", 0.1605, 0.4906, 0.1219], ["W", 0.4938, 0.3238, 0.0627], ["Se", 0.1613, 0.9907, 0.0032], ["Se", 0.1612, 0.991, 0.1219], ["W", 0.661, 0.6584, 0.0625], ["Se", 0.3278, 0.3243, 0.0034], ["Se", 0.3275, 0.3242, 0.1221], ["W", 0.8283, 0.9909, 0.0623], ["Se", 0.494, 0.6573, 0.0032], ["Se", 0.4943, 0.6577, 0.1221], ["W", 0.6604, 0.1574, 0.0627], ["Se", 0.3274, 0.8232, 0.0041], ["Se", 0.3282, 0.8247, 0.1212], ["W", 0.8275, 0.4908, 0.0626], ["Se", 0.4941, 0.1573, 0.0033], ["Se", 0.494, 0.1574, 0.1221], ["W", 0.9943, 0.8246, 0.0626], ["Se", 0.6609, 0.4909, 0.0034], ["Se", 0.6608, 0.4915, 0.1214], ["W", 0.9941, 0.324, 0.0626], ["Se", 0.6611, 0.991, 0.0032], ["Se", 0.6624, 0.9914, 0.1214], ["Zr", 0.4871, 0.6734, 0.6393], ["N", 0.1386, 0.1247, 0.5867], ["O", 0.6924, 0.3243, 0.7481], ["O", 0.8297, 0.4793, 0.3196], ["O", 0.3231, 0.8695, 0.3847], ["O", 0.6918, 0.253, 0.268], ["N", 0.8943, 0.8268, 0.6978], ["Zr", 0.8106, 0.9232, 0.644], ["O", 0.3583, 0.5475, 0.5798], ["O", 0.14, 0.7188, 0.6207], ["Zr", 0.0637, 0.4936, 0.7542], ["O", 0.2072, 0.8231, 0.8168], ["O", 0.6274, 0.3481, 0.4107], ["Si", 0.8517, 0.6634, 0.706], ["O", 0.5805, 0.059, 0.5908], ["O", 0.679, 0.623, 0.5771], ["O", 0.2726, 0.2696, 0.6663], ["O", 0.5272, 0.6379, 0.3344], ["O", 0.0597, 0.2037, 0.4367], ["O", 0.4804, 0.139, 0.3479], ["O", 0.1333, 0.9401, 0.6442], ["Si", 0.1103, 0.4366, 0.3468], ["O", 0.5951, 0.0604, 0.4143], ["O", 0.2548, 0.5951, 0.771], ["Zr", 0.2619, 0.944, 0.7607], ["Si", 0.6884, 0.1405, 0.6334], ["Si", 0.9063, 0.6492, 0.3257], ["O", 0.0023, 0.0124, 0.3703], ["Zr", 0.5097, 0.5066, 0.5415], ["Si", 0.3942, 0.6493, 0.8027], ["Si", 0.0558, 0.9587, 0.6902], ["O", 0.1234, 0.339, 0.6163], ["Si", 0.2057, 0.7023, 0.6698], ["Zr", 0.7301, 0.798, 0.7586], ["O", 0.505, 0.3633, 0.7966], ["O", 0.3155, 0.9573, 0.4743], ["Si", 0.3457, 0.8083, 0.2577], ["Si", 0.5258, 0.2666, 0.7582], ["N", 0.829, 0.5366, 0.8716], ["O", 0.6088, 0.5689, 0.4054], ["O", 0.0289, 0.3122, 0.7468], ["Si", 0.1332, 0.2086, 0.6366], ["O", 0.0901, 0.4986, 0.2972], ["O", 0.5, 0.6283, 0.4908], ["N", 0.0204, 0.7527, 0.3672], ["Si", 0.0809, 0.9548, 0.5905], ["Si", 0.782, 0.4152, 0.2647], ["O", 0.4026, 0.3136, 0.5633], ["O", 0.2206, 0.018, 0.3619], ["O", 0.7866, 0.7206, 0.8128], ["O", 0.3672, 0.7063, 0.2924], ["Zr", 0.9384, 0.5082, 0.6217], ["N", 0.536, 0.4037, 0.327], ["O", 0.6026, 0.1199, 0.6834], ["O", 0.0304, 0.2714, 0.3515], ["Si", 0.9468, 0.7263, 0.4676], ["Si", 0.6616, 0.9838, 0.386], ["Si", 0.195, 0.4408, 0.5693], ["N", 0.231, 0.1528, 0.4891], ["O", 0.7062, 0.6002, 0.7338], ["O", 0.5384, 0.7436, 0.7775], ["Si", 0.4224, 0.3787, 0.6846], ["N", 0.1994, 0.6954, 0.2278], ["O", 0.3308, 0.8923, 0.9003], ["N", 0.0151, 0.0866, 0.6746], ["Zr", 0.5686, 0.0573, 0.2808], ["O", 0.0747, 0.5478, 0.6821], ["O", 0.0013, 0.6864, 0.2779], ["O", 0.4959, 0.5052, 0.6493], ["O", 0.9209, 0.4639, 0.2326], ["O", 0.3922, 0.4372, 0.7336], ["Zr", 0.4588, 0.9128, 0.4539], ["N", 0.144, 0.9079, 0.5435], ["O", 0.9194, 0.621, 0.5687], ["Si", 0.671, 0.492, 0.4396], ["O", 0.6437, 0.9916, 0.3287], ["O", 0.3155, 0.6973, 0.4458], ["O", 0.7945, 0.0881, 0.634], ["O", 0.6484, 0.7954, 0.6835], ["O", 0.9514, 0.4817, 0.812], ["Si", 0.0684, 0.9175, 0.3841], ["Si", 0.9626, 0.5105, 0.8699], ["N", 0.7609, 0.3191, 0.6388], ["Zr", 0.1711, 0.7364, 0.5496], ["O", 0.3738, 0.7323, 0.8463], ["O", 0.3935, 0.513, 0.8222], ["O", 0.5788, 0.9439, 0.509], ["O", 0.3751, 0.4898, 0.2605], ["Si", 0.6519, 0.2832, 0.6876], ["N", 0.4938, 0.9113, 0.2276], ["Zr", 0.1512, 0.7006, 0.4126], ["O", 0.6981, 0.4797, 0.2398], ["Si", 0.37, 0.3875, 0.7889], ["O", 0.3664, 0.8208, 0.5595], ["O", 0.8214, 0.0643, 0.3965], ["N", 0.1216, 0.6335, 0.8872], ["N", 0.0639, 0.8876, 0.445], ["O", 0.2322, 0.8116, 0.7097], ["N", 0.9064, 0.8612, 0.5935], ["O", 0.937, 0.6282, 0.7463], ["O", 0.224, 0.2556, 0.7952], ["N", 0.1395, 0.0127, 0.7421], ["O", 0.8678, 0.9968, 0.7704], ["N", 0.5101, 0.2982, 0.6981], ["Si", 0.3349, 0.9821, 0.3462], ["N", 0.3549, 0.9396, 0.2911], ["Si", 0.5477, 0.2973, 0.3611], ["Si", 0.9809, 0.1382, 0.3874], ["O", 0.7721, 0.6668, 0.3285], ["O", 0.6055, 0.4584, 0.4907], ["Si", 0.8393, 0.7103, 0.5646], ["O", 0.8499, 0.5843, 0.6588], ["N", 0.2001, 0.341, 0.5236], ["O", 0.9485, 0.3796, 0.8995], ["O", 0.4403, 0.1112, 0.7733], ["O", 0.0797, 0.5158, 0.3886], ["O", 0.5944, 0.8336, 0.5936], ["O", 0.3381, 0.6895, 0.6636], ["Si", 0.1918, 0.9862, 0.488], ["Zr", 0.437, 0.6127, 0.4285], ["O", 0.3135, 0.4071, 0.4357], ["O", 0.0598, 0.6763, 0.4802], ["Si", 0.2488, 0.2258, 0.5447], ["Si", 0.1998, 0.2812, 0.4663], ["Si", 0.6166, 0.5657, 0.3449], ["O", 0.1063, 0.5183, 0.5648], ["O", 0.8336, 0.5948, 0.4367], ["Zr", 0.0497, 0.1456, 0.7544], ["Si", 0.5324, 0.9151, 0.5637], ["O", 0.5696, 0.8306, 0.4088], ["Si", 0.3841, 0.5805, 0.3059], ["Si", 0.0557, 0.5853, 0.2588], ["O", 0.8567, 0.7436, 0.5074], ["Zr", 0.7902, 0.5569, 0.799], ["O", 0.2753, 0.4972, 0.3486], ["Si", 0.2574, 0.7696, 0.8612], ["H", 0.7165, 0.5023, 0.2064], ["H", 0.4132, 0.4319, 0.2661], ["H", 0.5358, 0.8754, 0.2043], ["H", 0.1755, 0.7399, 0.2011], ["H", 0.8615, 0.2992, 0.8978], ["H", 0.8079, 0.5784, 0.8997], ["H", 0.4276, 0.938, 0.8997], ["H", 0.1525, 0.5986, 0.915]]}, "structure_after_r2scan": {"lattice_angstrom": [[11.424, 0.0, 0.0], [-5.712, 9.894, 0.0], [0.0, 0.0, 28.058]], "sites_fractional": [["W", 0.1563, 0.6155, 0.0633], ["Se", 0.8221, 0.2816, 0.0045], ["Se", 0.8231, 0.2827, 0.1232], ["W", 0.3233, 0.9494, 0.0629], ["Se", 0.9894, 0.6157, 0.0037], ["Se", 0.9901, 0.6169, 0.1226], ["W", 0.1567, 0.1161, 0.0632], ["Se", 0.8234, 0.783, 0.0035], ["Se", 0.8237, 0.7831, 0.1226], ["W", 0.3234, 0.4498, 0.0634], ["Se", 0.9904, 0.1167, 0.0036], ["Se", 0.9903, 0.1161, 0.1228], ["W", 0.4904, 0.7822, 0.0633], ["Se", 0.1564, 0.449, 0.0037], ["Se", 0.1566, 0.4496, 0.1231], ["W", 0.4896, 0.2825, 0.0633], ["Se", 0.1569, 0.9496, 0.0033], ["Se", 0.1568, 0.9492, 0.1227], ["W", 0.6566, 0.6166, 0.0631], ["Se", 0.3234, 0.2831, 0.0038], ["Se", 0.3232, 0.2829, 0.1228], ["W", 0.8241, 0.9499, 0.063], ["Se", 0.4897, 0.6159, 0.0036], ["Se", 0.4902, 0.616, 0.123], ["W", 0.6558, 0.1159, 0.0637], ["Se", 0.3234, 0.7817, 0.004], ["Se", 0.3237, 0.7829, 0.1221], ["W", 0.8234, 0.4494, 0.0634], ["Se", 0.49, 0.1161, 0.0037], ["Se", 0.489, 0.1157, 0.123], ["W", 0.9902, 0.7832, 0.063], ["Se", 0.6568, 0.4494, 0.0038], ["Se", 0.6566, 0.4498, 0.1225], ["W", 0.99, 0.2827, 0.0634], ["Se", 0.6565, 0.9498, 0.0038], ["Se", 0.6578, 0.9495, 0.1226], ["Zr", 0.4884, 0.6868, 0.6395], ["N", 0.1402, 0.139, 0.5857], ["O", 0.6949, 0.3381, 0.7447], ["O", 0.8223, 0.4824, 0.3229], ["O", 0.3216, 0.871, 0.3865], ["O", 0.6869, 0.2568, 0.2708], ["N", 0.8988, 0.8408, 0.6962], ["Zr", 0.8162, 0.935, 0.6415], ["O", 0.3566, 0.561, 0.5802], ["O", 0.1506, 0.7373, 0.619], ["Zr", 0.0624, 0.5098, 0.7532], ["O", 0.2092, 0.8421, 0.817], ["O", 0.6198, 0.3456, 0.4166], ["Si", 0.8553, 0.6768, 0.7034], ["O", 0.5814, 0.0683, 0.5898], ["O", 0.6933, 0.637, 0.5785], ["O", 0.2719, 0.2856, 0.6668], ["O", 0.5096, 0.6293, 0.3445], ["O", 0.0642, 0.2158, 0.4339], ["O", 0.4768, 0.1403, 0.3511], ["O", 0.1385, 0.9564, 0.6434], ["Si", 0.1049, 0.4246, 0.3411], ["O", 0.5946, 0.0669, 0.4159], ["O", 0.2554, 0.6132, 0.7686], ["Zr", 0.2648, 0.9608, 0.7602], ["Si", 0.6925, 0.152, 0.6314], ["Si", 0.8985, 0.6509, 0.3306], ["O", 0.0001, 0.0149, 0.3695], ["Zr", 0.5172, 0.5174, 0.5477], ["Si", 0.397, 0.6711, 0.7996], ["Si", 0.0598, 0.9734, 0.6893], ["O", 0.1235, 0.352, 0.6151], ["Si", 0.2093, 0.7189, 0.6691], ["Zr", 0.7322, 0.8139, 0.7561], ["O", 0.5153, 0.3879, 0.792], ["O", 0.3222, 0.9802, 0.4731], ["Si", 0.3419, 0.8032, 0.2622], ["Si", 0.5293, 0.284, 0.7547], ["N", 0.8301, 0.5592, 0.8686], ["O", 0.6095, 0.5722, 0.4118], ["O", 0.03, 0.3292, 0.7444], ["Si", 0.1343, 0.2224, 0.6354], ["O", 0.0698, 0.491, 0.2961], ["O", 0.5074, 0.637, 0.496], ["N", 0.0123, 0.7503, 0.3739], ["Si", 0.0873, 0.9704, 0.5895], ["Si", 0.7704, 0.4193, 0.268], ["O", 0.4004, 0.3233, 0.5649], ["O", 0.2168, 0.017, 0.3617], ["O", 0.7806, 0.7316, 0.8098], ["O", 0.3515, 0.6984, 0.3001], ["Zr", 0.944, 0.5199, 0.6199], ["N", 0.5341, 0.4059, 0.3328], ["O", 0.6064, 0.1317, 0.6814], ["O", 0.01, 0.2615, 0.3487], ["Si", 0.9505, 0.7342, 0.4638], ["Si", 0.6609, 0.9887, 0.3886], ["Si", 0.1959, 0.4543, 0.5683], ["N", 0.2345, 0.1694, 0.4879], ["O", 0.7087, 0.6148, 0.73], ["O", 0.5398, 0.7666, 0.7736], ["Si", 0.4273, 0.3938, 0.6799], ["N", 0.1928, 0.6979, 0.2319], ["O", 0.329, 0.9005, 0.9021], ["N", 0.0172, 0.0997, 0.6733], ["Zr", 0.5671, 0.0575, 0.282], ["O", 0.0789, 0.5637, 0.6806], ["O", 0.9964, 0.6931, 0.2834], ["O", 0.4987, 0.5142, 0.6415], ["O", 0.9062, 0.4767, 0.2337], ["O", 0.4084, 0.4661, 0.7279], ["Zr", 0.458, 0.9239, 0.4568], ["N", 0.1505, 0.9235, 0.5428], ["O", 0.9336, 0.6392, 0.5671], ["Si", 0.67, 0.4918, 0.4451], ["O", 0.6443, 0.9964, 0.3312], ["O", 0.3183, 0.7065, 0.4501], ["O", 0.7982, 0.0991, 0.6313], ["O", 0.6532, 0.8072, 0.6812], ["O", 0.9487, 0.4935, 0.811], ["Si", 0.0668, 0.9221, 0.3858], ["Si", 0.9598, 0.5267, 0.8689], ["N", 0.765, 0.3311, 0.6367], ["Zr", 0.173, 0.75, 0.5477], ["O", 0.3763, 0.751, 0.844], ["O", 0.4012, 0.5358, 0.8175], ["O", 0.591, 0.9584, 0.5081], ["O", 0.427, 0.542, 0.2552], ["Si", 0.655, 0.2949, 0.6847], ["N", 0.4908, 0.9001, 0.2323], ["Zr", 0.1578, 0.6941, 0.4116], ["O", 0.6797, 0.4791, 0.2447], ["Si", 0.3806, 0.4134, 0.7832], ["O", 0.3713, 0.8356, 0.5541], ["O", 0.819, 0.0615, 0.401], ["N", 0.122, 0.645, 0.8846], ["N", 0.0635, 0.9039, 0.4465], ["O", 0.2311, 0.8265, 0.7094], ["N", 0.9133, 0.8759, 0.5911], ["O", 0.9382, 0.6407, 0.7446], ["O", 0.236, 0.2801, 0.7885], ["N", 0.1425, 0.0289, 0.7411], ["O", 0.8722, 0.0118, 0.7676], ["N", 0.5133, 0.3121, 0.6943], ["Si", 0.3341, 0.9843, 0.3481], ["N", 0.3566, 0.9406, 0.2936], ["Si", 0.5426, 0.2971, 0.3663], ["Si", 0.9762, 0.1386, 0.3873], ["O", 0.7644, 0.67, 0.3337], ["O", 0.6081, 0.4632, 0.4967], ["Si", 0.8497, 0.7248, 0.5623], ["O", 0.8559, 0.5973, 0.6565], ["N", 0.1992, 0.3539, 0.5225], ["O", 0.9374, 0.3972, 0.9011], ["O", 0.4425, 0.1309, 0.7719], ["O", 0.104, 0.5155, 0.3861], ["O", 0.5922, 0.8406, 0.5925], ["O", 0.3434, 0.7081, 0.6645], ["Si", 0.1942, 0.0018, 0.487], ["Zr", 0.4479, 0.6271, 0.4336], ["O", 0.3135, 0.4241, 0.4344], ["O", 0.0672, 0.6892, 0.4772], ["Si", 0.2495, 0.2398, 0.5436], ["Si", 0.2014, 0.2959, 0.4649], ["Si", 0.6101, 0.5658, 0.3516], ["O", 0.106, 0.5305, 0.5637], ["O", 0.8324, 0.589, 0.4395], ["Zr", 0.0532, 0.1635, 0.7516], ["Si", 0.5366, 0.9265, 0.5618], ["O", 0.5681, 0.8368, 0.4118], ["Si", 0.3848, 0.5781, 0.3056], ["Si", 0.0445, 0.5895, 0.2607], ["O", 0.8614, 0.7505, 0.505], ["Zr", 0.7869, 0.5683, 0.7963], ["O", 0.2573, 0.4533, 0.3318], ["Si", 0.2582, 0.7846, 0.8608], ["H", 0.707, 0.5155, 0.2131], ["H", 0.4621, 0.4805, 0.2558], ["H", 0.5343, 0.8619, 0.2106], ["H", 0.1774, 0.7472, 0.2046], ["H", 0.8455, 0.3272, 0.9058], ["H", 0.8072, 0.6014, 0.8961], ["H", 0.426, 0.9489, 0.9023], ["H", 0.1495, 0.6112, 0.9136]]}, "definitions": "The barrier for holes is the channel's valence edge less the insulator's, and that for electrons is the insulator's conduction edge less the channel's. By our own rule, the glass's valence edge passes over one filled level for every 20 anions, which in oxides usually puts it 0.2 to 0.7 eV under the highest, and with nitrogen can put it further. Its conduction edge passes over up to as many empty levels that are spread over fewer than ten atoms.", "run_times": ["r²SCAN and HSE06 on the channel in our DFT code, 2 runs (3 to 12 atoms): 24 to 45 s each on 16 vCPUs (AMD EPYC, Intel Xeon).", "melt, quench and vibrations of the glass with PET-MAD, 6 runs (113 atoms): 938 to 1,040 s each on 4 vCPUs (Intel Xeon).", "r²SCAN relaxation of the glass in our DFT code, 6 runs (113 atoms): 189 to 367 s each on 16 vCPUs (AMD EPYC).", "levels of the glass in our DFT code, once with HSE06 and twice with dielectric-dependent PBE0, 6 runs (113 atoms): 261 to 456 s each on 16 vCPUs (AMD EPYC, Intel Xeon).", "melt and quench of the film with PET-MAD, 16 runs (144 atoms): 1,112 to 2,999 s each on 4 vCPUs (AMD EPYC, Intel Xeon).", "relaxation of the sheet on the film with PET-MAD and D3, 16 runs (180 atoms): 383 to 967 s each on 4 vCPUs (AMD EPYC, Intel Xeon).", "r²SCAN+rVV10 relaxation of the stack in our DFT code, 16 runs (180 atoms): 77 to 222 s each on 16 vCPUs (AMD EPYC, Intel Xeon)."]}